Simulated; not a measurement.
{"title": "In(CH₃)₃(g) → In(CH₃)₂* + CH₃*, at an adatom and the nearest rest atom (bare Ga and bare N) on GaN(000-1)-2×2 with Ga adatoms", "sort": "dissociative adsorption", "process": "epitaxy on GaN from the vapour, or its doping, pretreatment or contamination", "equation": "In(CH₃)₃(g) → In(CH₃)₂* + CH₃*", "surface": "GaN(000-1)-2×2 with Ga adatoms: the face that ends in N, with one adatom over a hollow and one rest atom in each 2×2 unit. It is clean. The site is an adatom and the nearest rest atom (Ga and N), which are bare. In the equation, * marks a group on the surface.", "molecules": ["trimethylindium"], "series": [{"series": "dissociative adsorption, as the face changes (reaction: In(CH₃)₃(g) → In(CH₃)₂* + CH₃*; crystal: GaN; cover of the other sites: none)", "what_changes": "the face", "here": "(000-1)-2×2 with metal adatoms, at an adatom and the nearest rest atom (bare Ga and bare N)"}, {"series": "dissociative adsorption, as the reaction changes (crystal: GaN; face: (000-1)-2×2 with metal adatoms; cover of the other sites: none; at an adatom and the nearest rest atom (bare Ga and bare N))", "what_changes": "the reaction", "here": "In(CH₃)₃(g) → In(CH₃)₂* + CH₃*"}, {"series": "dissociative adsorption, as the crystal changes (reaction: In(CH₃)₃(g) → In(CH₃)₂* + CH₃*; face: (000-1)-2×2 with metal adatoms; cover of the other sites: none; site: an adatom and the nearest rest atom)", "what_changes": "the crystal", "here": "GaN, at an adatom and the nearest rest atom (bare Ga and bare N)"}], "method": {"slab": "The slab has 8 atomic layers, and was built at the bulk's r²SCAN+rVV10 lattice constants. Its lowest two layers are held, as is the underside's ending of H on three dangling bonds in four and NH₃ on the fourth. The top's reconstruction and cover were chosen, and weren't tested against others. For this record DFT relaxed all but the 45 held atoms of the slab's 120 (Ga₅₁N₅₁H₁₈), in a periodic cell of 11.01 by 11.01 Å at 120° (1.05 nm²) that is 27.5 Å high.", "dft": "Plane-wave PAW DFT in our DFT code, with a cutoff of 510 eV (around which the plane waves fade out), a 2×2 mesh of k-points shifted from Γ by 0.5 and 0.5 of a step, Gaussian smearing of 0.02 eV and a dipole correction. Each gas is one molecule in a box, at the same cutoff. Structures were converged on r²SCAN+rVV10's own forces, to 0.03 eV/Å unless a doubt says otherwise, by our optimiser, in which a learned potential only chooses the next point. Each energy is then a single point with a search for lower electronic states, magnetic ones included. The values in HSE06-D3(BJ), rev-vdW-DF2, RPBE and ωB97M-V are such single points on r²SCAN+rVV10's structures, and not those methods' own minima or saddles. RPBE has no dispersion term, so can put a state that dispersion binds, as it does a large adsorbed molecule, far too high.", "search": "Paths were searched with the potential PET-MAD (PET-MAD-S 1.6, learned from r²SCAN without spin), with D3(BJ) added. From 2 choices of reacting atoms it relaxed 101 poses with the bonds half made, tried to climb from 16 of them to saddles, and drove the bonds from 10 other starts, and found 4 paths, repeats included. The choices were of these sorts: In(CH₃)₂ goes to the Ga adatom and CH₃ to the N rest atom; In(CH₃)₂ goes to the N rest atom and CH₃ to the Ga adatom. One of the lowest paths was then tried in DFT. A lower path, or another reaction altogether, may exist. Any barrier between the gas and the path's start wasn't searched for in DFT.", "warnings": "The optimiser's points go through the program's interface for dynamics, which can warn of a trajectory's energy whenever the search jumps to an unrelated structure. A real change of electronic state at a given structure shows against its single point, and is then listed as a doubt."}, "known_errors": ["This sort of step missed our check against measurements. Against 3 measured activation energies of hydrides' and HCl's sticking on Si(001) and Ge(001), with zero-point terms added and the lowest of our mechanisms for each, r²SCAN+rVV10 was off by 0.33 eV on average (98% of their mean size), and too low in each. On the same structures the error was 0.26 eV (77%) in HSE06-D3(BJ), 0.21 eV (62%) in rev-vdW-DF2, 0.19 eV (57%) in RPBE. An apparent activation energy of sticking is only a rough measure of the saddle's energy from the gas.", "In 94 random steps of this kind, a second search with two to four times the tries found a path more than 0.1 eV lower, or one with no barrier, in 6, where barriers averaged 1.0 eV. Six slower ones hadn't ended, and neither search can find a mechanism that wasn't among its routes.", "On our structures, mostly of non-metals, VASP's single points repeated 133 of r²SCAN+rVV10's barriers to 0.008 eV on average (1% of their mean size), and 159 reaction energies to 0.012 eV (1%). A finer k-mesh moved such values by under 0.01 eV on average (under 1%), and by 0.17 eV at most.", "Energies are electronic ones, extrapolated to no smearing, with no zero-point, thermal or entropy terms and no spin–orbit coupling. They hold for this slab and coverage, and the slab's size wasn't varied for this case."], "reacting_bonds": {"site_and_mechanism": "In(CH₃)₂ goes to the N rest atom and CH₃ to the Ga adatom", "bonds_to_form": ["In121–N4", "C122–Ga119"], "bonds_to_break": ["In121–C122"]}, "outcome": "No barrier was found along this path. DFT followed it downhill to the reacted state. It starts 2.52 eV below the reactants apart, with the gas's nearest atom 2.2 Å from one of the surface's. That took a rough scan of the bonds' lengths out of a shallow minimum, which rose by no more than 0.03 eV.", "values": [{"quantity": "barrier from the path's start to its end", "definition": "No saddle was found, in r²SCAN+rVV10. The other methods didn't test that.", "eV": {"r²SCAN+rVV10": 0.0}}, {"quantity": "adsorption energy", "definition": "The energy of the path's start less that of the reactants apart. It's negative where the gas binds, before it reacts. Only places near the reacting sites were searched.", "eV": {"r²SCAN+rVV10": -2.52, "HSE06-D3(BJ)": -2.8, "rev-vdW-DF2": -1.94, "RPBE": -0.73, "ωB97M-V": -2.75}, "agreement": "The slab's 4 methods with dispersion agree on the sign, and span 0.86 eV, or 34% of r²SCAN+rVV10's value. RPBE, without dispersion, has the same sign as r²SCAN+rVV10."}, {"quantity": "reaction energy", "definition": "The energy of the path's end less that of the reactants apart. It's negative where the step releases energy. The product is the minimum in which this path ends, and may not be the lowest.", "eV": {"r²SCAN+rVV10": -3.67, "HSE06-D3(BJ)": -3.96, "rev-vdW-DF2": -3.23, "RPBE": -2.23, "ωB97M-V": -3.99}, "agreement": "The slab's 4 methods with dispersion agree on the sign, and span 0.76 eV, or 21% of r²SCAN+rVV10's value. RPBE, without dispersion, has the same sign as r²SCAN+rVV10."}], "states": {"about": "All of these are r²SCAN+rVV10's, unless a key names another method. An atom's number is its place in the cell, and a bonded neighbour is any atom within about 1.3 times the sum of the covalent radii, which at a saddle can be a mere contact. Energies count from the surface before the step, with any arriving gas far away. Stiff vibrations are the harmonic ones above 1300 cm⁻¹, of the atoms around the reacting bonds alone. A slab's gap and edges are those of the whole thin slab at its k-points, surface states and underside included, so they aren't the material's own. Those points omit Γ, so they can overstate even the slab's gap, and serve only to compare states. Where a molecule has no bound empty level, its LUMO is a state of its box. The dipole is the whole cell's, and is positive where its positive end is on top.", "in_order": [{"state": "the surface before the step", "is": "a minimum", "bonded_neighbours_Å": {"N4": "Ga16 1.85, Ga13 1.85, Ga18 1.85", "Ga119": "N5 1.95, N8 1.95, N10 1.95"}, "bader_charges_e": {"N4": -1.61, "Ga119": 1.39}, "gap_eV": {"r²SCAN+rVV10": 1.23, "HSE06-D3(BJ)": 1.93}, "band_edges_from_the_vacuum_eV": {"r²SCAN+rVV10": {"highest_filled": -5.01, "lowest_empty": -3.78}, "HSE06-D3(BJ)": {"highest_filled": -5.23, "lowest_empty": -3.3}}, "dipole_e_Å": -0.21}, {"state": "the arriving gas", "is": "a molecule of InC₃H₉", "lengths_Å": {"In121–C122": 2.17}, "stiff_vibrations_per_cm": [1450, 1454, 3031, 3106, 3128], "bonded_neighbours_Å": {"In121": "C130 2.17, C126 2.17, C122 2.17", "C122": "H124 1.09, H125 1.09, H123 1.09, In121 2.17"}, "bader_charges_e": {"In121": 1.23, "C122": -0.38}, "homo_lumo_gap_eV": {"r²SCAN+rVV10": 4.76, "HSE06-D3(BJ)": 5.4}}, {"state": "the path's start", "is": "a minimum", "energy_eV": -2.52, "lengths_Å": {"In121–N4": 2.21, "C122–Ga119": 2.53, "In121–C122": 2.24}, "stiff_vibrations_per_cm": [1458, 1460, 2949, 3058, 3106], "bonded_neighbours_Å": {"N4": "Ga18 1.92, Ga16 1.92, Ga13 1.92, In121 2.21", "Ga119": "N10 1.95, N5 1.98, N8 1.98", "In121": "N4 2.21, C122 2.24, C130 2.24, C126 2.24", "C122": "H124 1.09, H125 1.10, H123 1.10, In121 2.24"}, "bader_charges_e": {"N4": -1.63, "Ga119": 1.5, "In121": 1.39, "C122": -0.43, "sum over the atoms from the gas": 0.11}, "gap_eV": {"r²SCAN+rVV10": 1.69, "HSE06-D3(BJ)": 2.45}, "dipole_e_Å": 0.08, "other_bonds_since_the_reactants": "Ga118–C130 and Ga120–C126 formed"}, {"state": "the path's end", "is": "a minimum", "energy_eV": -3.67, "lengths_Å": {"In121–N4": 2.12, "C122–Ga119": 1.95, "In121–C122": 3.64}, "stiff_vibrations_per_cm": [1447, 1456, 3032, 3112, 3130], "bonded_neighbours_Å": {"N4": "Ga16 1.91, Ga13 1.91, Ga18 1.94, In121 2.12", "Ga119": "C122 1.95, N10 2.02, N8 2.08, N5 2.09", "In121": "N4 2.12, C130 2.17, C126 2.17", "C122": "H125 1.09, H124 1.09, H123 1.09, Ga119 1.95"}, "bader_charges_e": {"N4": -1.63, "Ga119": 1.52, "In121": 1.36, "C122": -0.4, "sum over the atoms from the gas": 0.2}, "gap_eV": {"r²SCAN+rVV10": 1.21, "HSE06-D3(BJ)": 1.95}, "dipole_e_Å": -0.09}]}, "structures": {"about": "Positions in Å of the reacting groups and the atoms that hold them, with the vacuum along +z. The slab is periodic in its plane, so two bonded atoms may be printed a cell apart. The minima and saddles are r²SCAN+rVV10's.", "the path's start": "N4 4.59 1.59 16.72; N5 1.90 3.28 16.72; N8 4.46 4.76 16.72; N10 1.90 6.24 16.74; Ga13 3.71 0.07 15.94; Ga16 6.34 1.59 15.94; Ga18 3.71 3.11 15.94; Ga118 8.27 1.59 17.71; Ga119 2.75 4.77 17.71; Ga120 2.75 -1.60 17.71; In121 4.58 1.59 18.93; C122 3.53 3.42 19.70; H123 2.52 3.31 19.30; H124 3.46 3.55 20.78; H125 4.14 4.24 19.29; C126 3.52 -0.24 19.68; H127 4.14 -1.05 19.27; H128 3.43 -0.39 20.75; H129 2.52 -0.11 19.26; C130 6.70 1.60 19.68; H131 6.88 1.60 20.76; H132 7.09 0.66 19.27; H133 7.09 2.53 19.26", "the path's end": "N4 4.58 1.60 16.64; N5 1.91 3.28 16.76; N8 4.46 4.75 16.76; N10 1.91 6.23 16.75; Ga13 3.70 0.07 15.92; Ga16 6.35 1.60 15.92; Ga18 3.67 3.18 15.94; Ga118 8.28 1.61 17.66; Ga119 2.73 4.81 17.92; Ga120 2.72 -1.60 17.66; In121 4.55 1.66 18.75; C122 2.80 4.65 19.87; H123 2.56 3.63 20.18; H124 2.06 5.32 20.31; H125 3.78 4.92 20.24; C126 3.03 0.57 19.86; H127 3.31 -0.50 19.89; H128 3.00 0.92 20.89; H129 2.05 0.68 19.40; C130 6.11 2.68 19.86; H131 5.74 2.93 20.85; H132 6.97 2.01 19.99; H133 6.44 3.58 19.34"}, "run_times": ["relaxations with the learned potential PET-MAD and D3(BJ) (120 atoms): 26 s on 8 vCPUs (Intel Xeon).", "search for the step's paths with the learned potential PET-MAD and D3(BJ) (133 atoms): 3,036 s on 16 vCPUs (Intel Xeon).", "r²SCAN+rVV10 relaxation in our DFT code, with the learned potential PET-MAD choosing the steps, 2 runs (120 to 133 atoms): 55 to 118 s each on 16 vCPUs (AMD EPYC, Intel Xeon).", "r²SCAN+rVV10 single point in our DFT code, with a search for lower electronic states, 4 runs (120 to 133 atoms): 145 to 256 s each on 16 vCPUs (AMD EPYC, Intel Xeon).", "r²SCAN+rVV10 relaxation of a molecule in our DFT code, with the learned potential PET-MAD choosing the steps (13 atoms): 17 s on 8 vCPUs (AMD EPYC).", "r²SCAN+rVV10 single point of a molecule in our DFT code, with a search for lower electronic states (13 atoms): 26 s on 8 vCPUs (AMD EPYC).", "r²SCAN+rVV10 search for saddles and their ends in our DFT code, with the learned potential PET-MAD choosing the steps (133 atoms): 2,239 s on 16 vCPUs (AMD EPYC).", "rev-vdW-DF2 single point of a molecule in our DFT code, with a search for lower electronic states (13 atoms): 21 s on 8 vCPUs (AMD EPYC).", "RPBE single point of a molecule in our DFT code, with a search for lower electronic states (13 atoms): 12 s on 8 vCPUs (AMD EPYC).", "HSE06-D3(BJ) single point of a molecule in our DFT code, with a search for lower electronic states (13 atoms): 28 s on 8 vCPUs (AMD EPYC).", "ωB97M-V single point of a molecule in our DFT code, with a search for lower electronic states (13 atoms): 71 s on 8 vCPUs (AMD EPYC).", "rev-vdW-DF2 single point in our DFT code, with a search for lower electronic states (120 atoms): 91 s on 16 vCPUs (AMD EPYC).", "RPBE single point in our DFT code, with a search for lower electronic states (120 atoms): 56 s on 16 vCPUs (AMD EPYC).", "HSE06-D3(BJ) single point in our DFT code, with a search for lower electronic states (120 atoms): 28 s on one H200.", "ωB97M-V single point in our DFT code, with a search for lower electronic states (120 atoms): 4,981 s on 16 vCPUs (AMD EPYC 9755).", "rev-vdW-DF2 single points on 2 structures in our DFT code, with a search for lower electronic states (133 atoms): 424 s on 16 vCPUs (Intel Xeon).", "RPBE single points on 2 structures in our DFT code, with a search for lower electronic states (133 atoms): 205 s on 16 vCPUs (AMD EPYC).", "HSE06-D3(BJ) single points on 2 structures in our DFT code, with a search for lower electronic states (133 atoms): 1,860 s on 16 vCPUs (Intel Xeon).", "ωB97M-V single points on 2 structures in our DFT code, with a search for lower electronic states (133 atoms): 5,308 s on 16 vCPUs (AMD EPYC).", "r²SCAN+rVV10 force constants by finite differences in our DFT code, 3 runs (120 to 133 atoms): 1,573 to 3,540 s each on 16 vCPUs (AMD EPYC 9755, Intel Xeon).", "r²SCAN+rVV10 force constants by finite differences in our DFT code (13 atoms): 245 s on 8 vCPUs (AMD EPYC)."]}